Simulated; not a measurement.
{"formula": "LaAu2Zn5", "space_group": "Immm", "property": "Bader charges", "method": {"name": "r²SCAN, with Bader's analysis of the density", "program": "our DFT code", "known_error": "In our tests on over 100 crystals, our DFT code's and VASP's mean charges of an element differed by 0.01 e in the median, and by about 0.3 e at most, in perchlorates, where our DFT code's match a calculation with all the electrons."}, "notes": ["A Bader charge is not an oxidation state: in a salt it's usually smaller, and in an alloy it also counts how the atoms share the space.", "Our own script averages the atoms' charges, and gives any maximum of the density on a bond between two like atoms of a non-metal or metalloid to those atoms.", "Electrons between the atoms, as in an electride, count as an atom's unless the density has a maximum there.", "The values leave out spin–orbit coupling."], "structure": {"cell": {"a": 4.125, "b": 7.225, "c": 10.025}, "sites": [["La", "2a", 0, 0, 0], ["Au", "4j", 0.5, 0, 0.2466], ["Zn", "2d", 0.5, 0, 0.5], ["Zn", "8l", 0, 0.1814, 0.3665]], "relaxed_in": "r²SCAN", "starting_structure": "a calculated one from the Alexandria database"}, "values": {"mean_charges_e": {"La": 1.62, "Au": -1.13, "Zn": 0.13}, "mean_basin_volumes_Å3": {"La": 22.7, "Au": 24.7, "Zn": 15.5}}, "ground_state": {"method": "r²SCAN", "program": "our DFT code", "energy_above_hull_meV_per_atom": 36, "magnetic_order": "none"}, "run_times": {"this_property": ["Our DFT code, r²SCAN single point with Bader charges (8 atoms, 576 k-points): 28 s on 4 vCPUs (AMD EPYC)."]}}